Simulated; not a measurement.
{"formula": "ZrFe2SiP", "space_group": "I4mm", "property": "orbital make-up of the electronic states", "method": {"name": "r²SCAN, with Löwdin's projections of the states", "program": "our DFT code", "known_error": "In our tests on 61 crystals, our DFT code and VASP agreed within 0.05 eV on a centre and 1 point on a share nine times in ten, but another choice of orbitals often changes a share by 10 to 60% of itself, and typically moves a centre by 0.1 eV, or by 0.3 for an early metal's d and 0.7 for a metal's p."}, "notes": ["Our DFT code projects the states on free atoms' orbitals, made orthogonal by Löwdin's method, and our own script averages over energy, so counts and shares are approximate.", "A shell's centre is the mean energy of the middle 80% of its filled states, over all its element's atoms, and its marks are the means around their 10% and 90% points. Its count includes its share of the bonds, so a formally empty shell has one too.", "Energies are from the Fermi level, and states are counted down to −12 eV, or −17 for Zr 4d, Si 3p and P 3p. A shell may have gaps between its marks, so its centre is a mean and needn't be a level. Weight in a distant band can pull a mark far out, and the centre too.", "Densities of states are of both spins, and are converged to about 5%, except beside narrow peaks and in dips. Those at the Fermi level are averaged over about 0.1 eV, so beside a steep edge they take in its tail.", "The rest of the states lies in shells that aren't named, such as most elements' outer s, or in no orbital, as between the atoms. Most metals' empty p shells aren't projected on, so their neighbours' counts and shares take in part of that weight.", "The remaining notes are on the crystal's structure and ground state.", "r²SCAN puts the magnetic metals Cr, Fe and Co too low in energy beside many of their compounds, so one that has been made can seem unstable, most of all where that element is among its competing phases."], "caution": "The crystal's structure or ground state is in some doubt; see the notes after the results.", "structure": {"cell": {"a": 3.78, "c": 9.203}, "sites": [["Zr", "2a", 0, 0, 0], ["Fe", "4b", 0, 0.5, 0.2457], ["Si", "2a", 0, 0, 0.3739], ["P", "2a", 0, 0, 0.6293]], "relaxed_in": "r²SCAN", "starting_structure": "a calculated one from the Open Quantum Materials Database"}, "values": {"filled_shells": {"Zr 4d": {"electrons_per_atom": 3.1, "centre_eV": -2.96, "lower_mark_eV": -7.6, "upper_mark_eV": -0.7}, "Fe 3d": {"electrons_per_atom": 7.1, "centre_eV": -2.0, "lower_mark_eV": -4.5, "upper_mark_eV": -0.6}, "Si 3p": {"electrons_per_atom": 3.0, "centre_eV": -4.23, "lower_mark_eV": -7.7, "upper_mark_eV": -2.2}, "P 3p": {"electrons_per_atom": 3.6, "centre_eV": -5.36, "lower_mark_eV": -7.7, "upper_mark_eV": -2.9}}, "states_at_the_fermi_level_per_eV_per_atom": 0.49, "mean_states_per_eV_per_atom_in_ranges_from_the_fermi_level": {"−1.5 to 0 eV": 0.97, "−0.3 to 0 eV": 0.52, "0 to 0.3 eV": 0.46, "0 to 1.5 eV": 0.6}, "shares_at_the_fermi_level_percent": {"Fe 3d": 61, "Zr 4d": 25, "Si 3p": 3, "P 3p": 3, "the rest": 8}, "states_at_the_fermi_level_per_eV_per_atom_of_its_element": {"Zr 4d": 0.62, "Fe 3d": 0.74, "Si 3p": 0.083, "P 3p": 0.068}}, "ground_state": {"method": "r²SCAN", "program": "our DFT code", "energy_above_hull_meV_per_atom": 79, "magnetic_order": "antiferromagnetic"}, "notes_on_the_results": {"notes": ["Within 1.5 eV of the Fermi level the density of states, per eV and atom and averaged over about 0.1 eV, is highest (1.41) at −0.75 eV. It stays above half of that from −2.28 to −0.43 eV, which reaches beyond those 1.5 eV. Within 1.5 eV of the Fermi level it is lowest (0.31) at +0.45 eV.", "The remaining notes are on the crystal's structure and ground state.", "DFT often gives a metal weak moments that the real one lacks, so this one's may not be real."]}, "run_times": {"this_property": ["Our DFT code, r²SCAN single point with density of states (10 atoms, 324 k-points, 2,023-point k-mesh for the density of states, spin-polarised): 31 s on 16 vCPUs (AMD EPYC)."]}}